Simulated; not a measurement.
{"formula": "LaAg3", "space_group": "P6_3/mmc", "property": "electric field gradients and quadrupole couplings", "method": {"name": "r²SCAN", "program": "dft", "known_error": "In our tests on 74 crystals, 83 quadrupole couplings of various elements lay typically 10% from the measured ones, and within 25% four times in five, though small ones can be far off."}, "notes": ["The gradients are for atoms at rest. Vzz is the tensor's principal value of largest size. A coupling is the size of eQVzz/h, for the isotope's tabulated quadrupole moment Q (Stone, IAEA, INDC(NDS)-0833, 2021)."], "caution": "Some of these results are doubtful; see the notes after them.", "structure": {"cell": {"a": 6.678, "c": 4.815}, "sites": [["La", "2c", "1/3", "2/3", 0.25], ["Ag", "6h", 0.8562, 0.7124, 0.25]], "relaxed_in": "r²SCAN", "starting_structure": "a guess, made by putting other elements into a known structure and scaling its cell"}, "values": {"sites": {"La": {"Vzz_1e21_V_per_m2": -2.99, "asymmetry": 0.0, "Vzz_axis": "along c", "isotope": "139La", "quadrupole_coupling_size_MHz": 14.9, "highest_NQR_line_MHz": 3.19}, "Ag": {"Vzz_1e21_V_per_m2": -5.05, "asymmetry": 0.18}}}, "ground_state": {"method": "r²SCAN", "program": "dft", "energy_above_hull_meV_per_atom": 76, "magnetic_order": "none"}, "notes_on_the_results": {"notes": ["At Ag, a coarser mesh of k-points may change the gradient by up to a quarter, or by 0.04 × 10²¹ V/m² where it is small.", "The remaining notes are on the crystal's structure and ground state.", "Another structure of this formula, one from OQMD in space group Cmcm, lies 70 meV per atom below the crystal."]}, "run_times": {"this_property": ["r²SCAN single point with electric field gradients (8 atoms, 2,448 k-points): 8 s on 16 vCPUs (AMD EPYC).", "r²SCAN single point with electric field gradients (8 atoms, 1,300 k-points): 35 s on 4 vCPUs (Intel Xeon).", "Together these used 4.5 vCPU-minutes."]}}